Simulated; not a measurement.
{"formula": "CsCeCrO4", "space_group": "Imma", "property": "magnetic ordering temperature, exchange couplings and magnons", "method": {"name": "r²SCAN+U (U = 1 eV on Ce and 1 eV on Cr) fit to collinear orders' energies, with a classical Monte Carlo", "program": "The DFT code and UppASD 6.0.2", "known_error": "On oxides and fluorides with a U it was mostly too low, and came within a quarter of the measured ordering temperature for 7 of 9 in our first test but only 1 of 11 in a second, where it gave 0.1 to 2 times the measured one, and it was far too high for a ferromagnetic iodide."}, "notes": ["The couplings are from the energies of collinear orders, with the relaxed crystal held. 14 runs were made, in cells of up to 28 atoms. The k-meshes have 45 to 75 points.", "The Curie–Weiss temperature is much rougher than an ordering temperature, and can have the wrong sign where couplings compete.", "A coupling's neighbours are the number of such pairs that an atom of its first site has, on average.", "With the same couplings, quantum spins S would have mean-field and Curie–Weiss temperatures (S + 1)/S times as large as these classical ones.", "With a U the couplings and magnons may still be too strong. Classical spins order too low, which can hide that in the temperature.", "The remaining notes are on the crystal's structure and ground state.", "In our tests on oxides, the gap in r²SCAN with a U missed measured ones by 0.5 eV on average, and was about as often too wide as too narrow.", "r²SCAN+U can choose the wrong magnetic order, or give one to a crystal that really has none."], "structure": {"cell": {"a": 6.424, "b": 7.475, "c": 9.435}, "sites": [["Cs", "4e", 0, 0.25, 0.6575], ["Ce", "4a", 0, 0, 0], ["Cr", "4c", 0.25, 0.25, 0.25], ["O", "8h", 0, 0.0792, 0.2327], ["O", "8i", 0.2086, 0.25, 0.0336]], "relaxed_in": "r²SCAN+U (U = 1 eV on Ce and 1 eV on Cr)", "starting_structure": "a calculated one from the Alexandria database"}, "values": {"curie_temperature_K": 31, "mean_field_temperature_K": 46, "curie_weiss_temperature_K": 46, "model_keeps_the_order": true, "magnon_bandwidth_meV": 16, "spin_wave_stiffness_meV_Å2": 30, "exchange_stiffness_pJ_per_m": 0.32, "mean_spins_with_what_they_induce_μB": {"Cr": 3.0}, "chief_couplings": [{"pair": "Cr–Cr", "distance_Å": 3.21, "neighbours": 2, "J_meV": 3.84}, {"pair": "Cr–Cr", "distance_Å": 6.02, "neighbours": 4, "J_meV": 0.11}, {"pair": "Cr–Cr", "distance_Å": 6.42, "neighbours": 2, "J_meV": -0.35}, {"pair": "Cr–Cr", "distance_Å": 6.82, "neighbours": 4, "J_meV": 1.14}]}, "ground_state": {"method": "r²SCAN+U", "program": "dft", "energy_above_hull_meV_per_atom": 313, "magnetic_order": "ferromagnetic"}, "notes_on_the_results": {"notes": ["They are fitted to E = −Σ J e·e over pairs of unit vectors, so a positive J favours parallel spins. There are 6 couplings, out to 7.5 Å, which take in those of longer bonds. Of the couplings, 2 are too small to tell from none, and taken as none. The fit misses the energies by 0.05 meV per spin, where those energies span 12 meV per spin.", "All of one atom's couplings add up to: Cr +12.0 meV.", "In the model this order is stable against every small turn, so no spiral, canting or other order lies lower.", "The magnons are from linear spin-wave theory without anisotropy. Their stiffness is the geometric mean of three principal values that run from 23 to 37 meV Å²."]}, "run_times": {"this_property": ["r²SCAN+U single point, 2 runs (14 atoms, 75 k-points, spin-polarised): 78 to 95 s each on 4 vCPUs (Intel Xeon).", "r²SCAN+U single point, 12 runs (28 atoms, spin-polarised): from 61 s to 2.4 min (both of those: 48 k-points) on 16 vCPUs (Intel Xeon), summing to 17 min.", "UppASD, classical Heisenberg Monte Carlo temperature scan with the model's ground state and spin waves (2 spins and 12 couplings per cell, supercells of some thousands of spins): 26 s on 16 vCPUs (AMD EPYC).", "Together these used 5.0 vCPU-hours."]}}